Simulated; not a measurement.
{"formula": "BaAuP", "space_group": "P6_3/mmc", "property": "band gap", "method": {"name": "HSE06, without phonons or spin–orbit coupling, but for the values that name the coupling", "program": "dft", "known_error": "In our tests HSE06 closed several narrow gaps, of up to 0.3 eV, and an optical one of 0.75 eV. A zero can also be false where the real crystal has a lower symmetry."}, "structure": {"cell": {"a": 4.408, "c": 9.037}, "sites": [["Ba", "2a", 0, 0, 0], ["Au", "2c", "1/3", "2/3", 0.25], ["P", "2d", "1/3", "2/3", 0.75]], "relaxed_in": "r²SCAN+rVV10", "starting_structure": "a calculated one from the Materials Project"}, "values": {"band_gap_eV": 0.0, "band_gap_with_spin_orbit_eV": 0.0}, "ground_state": {"method": "r²SCAN+rVV10", "program": "dft", "energy_above_hull_meV_per_atom": 0, "band_gap_eV": 0.0, "band_gap_with_spin_orbit_eV": 0.0, "magnetic_order": "none"}, "notes_on_the_results": {"notes": ["The valence and conduction bands overlap, by at least 0.10 eV.", "When HSE06 is made self-consistent with spin–orbit coupling, any gap is still under 0.05 eV."]}, "run_times": {"this_property": ["HSE06 single point with band energies (6 atoms, 108 k-points, bands at 3 k-points): 21 s on 16 vCPUs (AMD EPYC).", "HSE06+SOC single point with band energies (6 atoms, 108 k-points, bands at 1 k-point): 72 s on 16 vCPUs (AMD EPYC).", "Together these used 25 vCPU-minutes."]}}